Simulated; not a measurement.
{"formula": "Rb2CaCeO4", "space_group": "P2/m", "property": "spin–orbit splittings at the band edges", "method": {"name": "r²SCAN with spin–orbit coupling", "program": "dft", "known_error": "In our tests on 11 semiconductors with no atom heavier than tellurium, r²SCAN's split-off energies were typically 5% under the measured ones (in Carrier and Wei, arXiv:cond-mat/0403409), while its gaps are usually too narrow, and its spin splittings have had only one test against measurement (Sakano et al., arXiv:1205.3005)."}, "notes": ["The bands, and so the gap, were made self-consistent with spin–orbit coupling, with no atom moved.", "The crystal has an inversion, which with time reversal keeps every level twofold, so no band's spins are split.", "Coordinates of k are in the reciprocal axes of the conventional cell.", "The remaining notes are on the crystal's structure and ground state.", "The gap in r²SCAN is typically 20 to 30% too narrow, by our tests."], "structure": {"cell": {"a": 6.07, "b": 3.595, "c": 6.788, "beta": 107.36}, "sites": [["Rb", "1a", 0, 0, 0], ["Rb", "1e", 0.5, 0.5, 0], ["Ca", "1f", 0, 0.5, 0.5], ["Ce", "1g", 0.5, 0, 0.5], ["O", "2m", 0.2483, 0, 0.6757], ["O", "2n", 0.285, 0.5, 0.3197]], "relaxed_in": "r²SCAN", "starting_structure": "a calculated one from the Alexandria database"}, "values": {"r²SCAN_gap_without_the_coupling_eV": 2.39, "r²SCAN_gap_with_the_coupling_eV": 2.31, "valence_top_at": "zone-boundary point k = (0.5, 0.5, −0.5)", "conduction_bottom_at": "zone-boundary point k = (0.5, 0, −0.5)", "valence_spin_splitting_meV": 0, "valence_spin_splitting_coefficient_α_eV_Å": 0, "conduction_spin_splitting_meV": 0, "conduction_spin_splitting_coefficient_α_eV_Å": 0}, "ground_state": {"method": "r²SCAN", "program": "dft", "energy_above_hull_meV_per_atom": 0, "magnetic_order": "none"}, "notes_on_the_results": {"notes": ["Without the coupling, the valence edge at the zone-boundary point k = (0.5, 0.5, −0.5) has three levels within 537 meV. With it, the second pair of levels there lies 442 meV lower than the first, and the third 661 meV lower. The closest fit to one threefold level has a split-off energy of 278 meV. That doesn't count as a value, since levels so far apart may be unrelated, and fit by chance.", "Without the coupling, the conduction edge at the zone-boundary point k = (0, 0, 0.5) has three levels within 401 meV. With it, the second pair of levels there lies 286 meV higher than the first, and the third 469 meV higher. The closest fit to one threefold level has a split-off energy of 238 meV. That doesn't count as a value, since they may be unrelated f levels of Ce."]}, "run_times": {"this_property": ["r²SCAN+SOC single point with band energies (8 atoms, 72 k-points, with a search for the band edges over many further k-points): 10 s on 16 vCPUs (AMD EPYC)."]}}